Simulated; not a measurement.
{"formula": "BaGe2", "space_group": "Pnma", "property": "point defect", "of": {"defect": "Ga on Ge's site", "site": ["Ge", "4c", 0.422, 0.25, 0.5908]}, "method": {"name": "r²SCAN supercell at one k-point, searched from several starting structures in PBEsol, corrected for its size, and set against HSE06's band edges", "program": "VASP 6.6.1, with our DFT code for the band edges and the permittivity, and pydefect 0.10.1 for the correction", "known_error": "Twenty-four acceptors' levels were 0.26 eV from measured ones on average, and mostly too deep; formation energies were 0.5 eV off for Schottky and Frenkel pairs, nearly all in halides, and a like calculation of neutral oxygen vacancies was 0.8 eV off."}, "notes": ["Only the nearest neighbours are listed, so longer bonds may be left out."], "caution": "Some of these results are doubtful; see the notes after them.", "values": {"host_band_gap_eV": 0.99, "stable_charges": [0, -1], "transition_levels": [{"charges": "0/-1", "above_valence_band_eV": 0.26, "below_conduction_band_eV": 0.73}], "formation_energy_with_fermi_level_at_valence_band_top_eV": {"0": 0.82, "-1": 1.08}, "formation_energy_with_fermi_level_in_mid_gap_eV": 0.58, "growth_for_these_energies": {"favours_the_defect": "most", "chemical_potentials_from_elements_at_0_K_eV": {"Ga": -0.48, "Ge": -0.44}, "in_equilibrium_with": ["solid BaGaGe from the Materials Project"]}, "unpaired_electrons": {"0": 1, "-1": 0}}, "structure": {"cell": {"a": 9.181, "b": 6.844, "c": 11.704}, "sites": [["Ba", "4c", 0.0137, 0.25, 0.1918], ["Ba", "4c", 0.3457, 0.25, 0.9057], ["Ge", "4c", 0.1955, 0.25, 0.4608], ["Ge", "4c", 0.422, 0.25, 0.5908], ["Ge", "8d", 0.1933, 0.0647, 0.6482]], "relaxed_in": "r²SCAN", "starting_structure": "a calculated one from the Materials Project"}, "ground_state": {"method": "r²SCAN", "program": "our DFT code", "energy_above_hull_meV_per_atom": 0, "magnetic_order": "none"}, "notes_on_the_results": {"notes": ["Charges from +1 to −1 were calculated, in a supercell of 48 atoms whose images lie 11.5 Å apart. There, at one mean-value k-point, away from Γ, VASP relaxed eleven defect structures with PBEsol, and then, with r²SCAN, the best at each charge that the defect held. A relaxation stops, often at its first step in the second functional, once it is predicted to gain under 4 meV more in the first or 8 meV in the second, and that gain is counted. One that runs out of steps may have up to 50 meV left. The size correction (after Kumagai and Oba) uses a static permittivity of 18.2 to 19.6 by axis. Of three sites it is on the one that is lowest at a charge of −1, by 0.02 and 0.10 eV in PBEsol. Its other charges were started only there, and on another site its levels may differ.", "Aligned by the mean electrostatic potential, HSE06's valence-band top lies 0.11 eV below r²SCAN's, and its conduction-band bottom 0.08 eV above r²SCAN's, whose gap is 0.80 eV with the supercell's settings. Unless it is said below, a deep level stays put while those edges move, so its depth changes by that edge's shift.", "At a charge of 0 the hole has a wide orbital made of the band's own states, so that hole's energy is counted from the valence-band top, and moves with it from r²SCAN to HSE06.", "At a charge of −1, it has 3 Ge at 2.62 to 2.69 Å, where Ge had 3 Ge at 2.54 to 2.58 Å. At a charge of 0, with one unpaired electron, it has 3 Ge at 2.62 to 2.78 Å, where Ge had 3 Ge at 2.54 to 2.58 Å.", "The following capture's numbers are only for information, and aren't settled, since a carrier has a wide orbital, which so small a cell confines. At a charge of 0 the defect can capture an electron from the conduction-band bottom, which frees 0.73 eV. The atoms then move, by 2.2 amu^½ Å in mass-weighted distance, and give 0.14 eV to phonons, so the emission peaks at 0.60 eV. Of that relaxation, 0.05 eV is the correction for the cell's size, mostly for the ions' polarisation beyond it. The motion and its forces are only those within the cell. By the forces that set off that motion, the phonons' mean energy is 14 meV, and so the Huang–Rhys factor is 10.0. That makes the band 0.10 eV wide at half its height in the cold, and 0.20 eV at 300 K. The two states' parabolas cross 0.64 eV up, which is the classical barrier to capture without light. Any error in HSE06's gap passes into these energies.", "With the Fermi level at the valence-band top, the formation energy is 0.82 eV at a charge of +1. By these runs that charge is never stable, and in a larger cell the defect may not keep it.", "The remaining notes are on the crystal's structure and ground state.", "At its size, the gap in r²SCAN is typically 20 to 40% too narrow, by our tests, and can be under half the real one."]}, "run_times": {"this_property": ["Our DFT code, r²SCAN single point (24 atoms, 18 k-points): 90 s on 4 vCPUs (AMD EPYC 7R43).", "Our DFT code, HSE06 single point with band energies (24 atoms, 18 k-points, bands at 3 k-points): 4.5 min on 32 vCPUs (AMD EPYC).", "Our DFT code, r²SCAN single point with band energies (24 atoms, 32 k-points, bands at 4 k-points): 45 s on 4 vCPUs (Intel Xeon 6975P-C).", "Our DFT code, r²SCAN DFPT Γ-point phonons, permittivity and Born charges with their ground state (24 atoms, 36 k-points, further k-points of its own for the field's response): 10 min on 16 vCPUs (AMD EPYC).", "pydefect, finite-size charge corrections, 14 runs: 2 to 3 s each on 4 vCPUs (AMD EPYC), summing to 30 s.", "Its runs, timed or not, include those on the perfect crystal, and any on an element, but not those behind its hull of competing phases."]}}